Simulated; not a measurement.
{"material": "amorphous Ti₆₅Hf₃₅ oxide", "nominal_atomic_percent": {"Hf": 11.67, "O": 66.67, "Ti": 21.67}, "how_its_cells_were_made": "The learned potential PET-MAD-S 1.6 cooled 6 melts of about 102 atoms (starting temperature 3700 to 4100 K) at 82 to 90 K/ps, with its pressure corrected to DFT's, to 45% of their starting temperature, and then to 300 K in a few ps. VASP, in r²SCAN+rVV10 without spin, then relaxed each glass's atoms and volume at 0 K. Springs kept the hot anions from pairing. So fast a quench leaves more disorder than a real glass has, and the composition may really crystallise or unmix.", "cell": "Number 5 of 6. One cell's values scatter about the glass's.", "atoms_in_the_cell": {"Hf": 12, "O": 68, "Ti": 22}, "structure": {"method": "A learned potential's quench, last relaxed in r²SCAN+rVV10 by our DFT code.", "cubic_cell_side_angstrom": 10.631, "positions_angstrom": {"Hf": [[7.83, 6.58, 6.11], [1.93, 8.71, 9.34], [2.62, 5.55, 8.99], [0.8, 0.52, 7.14], [9.5, 0.43, 2.98], [10.38, 4.06, 0.3], [2.29, 3.29, 6.13], [10.33, 4.17, 7.62], [7.9, 1.58, 5.76], [7.13, 9.75, 8.66], [9.38, 7.93, 1.0], [1.46, 8.78, 3.8]], "O": [[7.79, 6.62, 1.7], [3.95, 4.46, 5.47], [0.14, 10.44, 8.95], [3.49, 4.4, 0.01], [8.64, 2.9, 7.13], [7.04, 0.15, 6.84], [6.29, 5.47, 6.87], [5.22, 6.96, 1.03], [2.7, 5.86, 2.28], [8.28, 9.27, 2.2], [7.79, 5.49, 4.55], [0.79, 4.77, 9.34], [1.63, 8.92, 5.78], [1.58, 6.62, 4.46], [6.78, 8.25, 5.54], [1.75, 1.21, 5.44], [8.36, 1.07, 1.34], [0.33, 7.81, 2.42], [0.13, 8.12, 10.11], [6.3, 2.88, 5.37], [8.18, 0.99, 9.17], [9.03, 2.26, 4.1], [6.7, 4.0, 2.67], [2.77, 2.11, 1.77], [3.83, 2.05, 6.81], [4.01, 4.31, 8.17], [5.9, 10.38, 0.6], [2.56, 10.25, 7.85], [1.0, 2.43, 7.69], [5.27, 6.6, 3.82], [8.56, 6.82, 9.95], [0.11, 3.65, 5.68], [8.46, 8.57, 7.54], [10.03, 5.08, 3.53], [3.75, 7.21, 5.59], [2.35, 6.91, 10.51], [6.04, 5.17, 9.83], [2.1, 10.47, 2.8], [3.68, 8.92, 10.6], [1.07, 4.09, 1.85], [2.33, 0.16, 10.45], [8.87, 3.76, 1.63], [4.27, 4.16, 2.97], [1.96, 3.37, 4.1], [5.14, 10.48, 8.62], [9.3, 7.74, 5.23], [0.66, 7.79, 7.77], [4.11, 1.66, 4.12], [4.41, 9.83, 5.67], [8.55, 9.4, 10.18], [9.32, 5.96, 7.44], [9.08, 3.85, 9.36], [0.47, 1.72, 2.88], [6.29, 8.02, 9.24], [2.99, 7.34, 8.08], [9.6, 0.29, 6.34], [10.3, 5.96, 1.07], [10.54, 10.29, 1.21], [0.15, 1.99, 0.12], [6.07, 2.92, 8.1], [10.31, 9.77, 4.18], [5.58, 9.34, 3.21], [1.68, 5.16, 7.04], [6.73, 2.87, 10.52], [6.23, 1.57, 2.67], [3.27, 8.13, 2.99], [4.34, 1.93, 10.16], [7.85, 0.02, 4.26]], "Ti": [[4.38, 0.09, 10.31], [2.38, 1.43, 3.7], [9.63, 0.3, 10.27], [3.59, 7.53, 1.23], [8.7, 9.36, 5.51], [1.41, 0.95, 1.1], [5.14, 8.37, 4.72], [5.31, 4.05, 6.71], [0.77, 5.98, 2.6], [2.96, 3.98, 1.72], [8.1, 5.22, 2.8], [9.65, 7.56, 8.6], [5.4, 2.86, 3.74], [7.38, 2.63, 1.53], [7.76, 2.71, 8.82], [6.73, 10.26, 2.28], [6.63, 6.71, 10.43], [1.99, 7.24, 6.36], [10.61, 3.34, 3.89], [5.0, 3.54, 9.67], [3.69, 5.97, 4.08], [4.12, 0.27, 7.06]]}}, "density": {"method": "The volume that VASP's r²SCAN+rVV10 gave after the learned potential's quench.", "known_error": "It was 4% from the measured density (root mean square) in 45 oxide glasses and dense films.", "g_per_cm3": 5.92}, "thermal_conductivity": {"method": "Calculated by the harmonic theory of Allen and Feldman, in r²SCAN+rVV10 without spin, by our plane-wave PAW DFT code. That relaxed the cell's atoms again at its volume, to 0.003 eV/Å, and found its force constants by perturbation theory, at 500 eV and Γ. They were interpolated to 4×4×4 wavevectors, with the long-ranged forces of the Born charges. A mode's diffusivity sums its couplings to the others by the heat flux, and we gave that sum's delta function a Gaussian's standard deviation of 1.2 meV, which is four spacings of the lower half of the modes. The modes have Bose–Einstein statistics, and the structure is frozen at every temperature. Anharmonicity, the long free paths of sound waves, any electrons' heat and a film's interfaces are left out.", "known_error": "It usually reads low, and it failed its check on films. For about 55 bulk oxide glasses at room temperature, it gave a median 0.8 of the measured value, and 0.65 to 1.1 for eight in ten. About a quarter of those were measured as diffusivities, which we multiplied by our own heat capacities. For 19 oxide and nitride films the median was 0.8 too, but that range was 0.5 to 1.6, and it predicted the changes between one laboratory's films no better than assuming none. In–Zn and In–Ga–Zn oxides read 0.45 to 0.75, and no oxide of Hf or Zr could be checked. Other temperatures are nearly unchecked, and the cold values can be much lower still, as Si₃N₄'s was at 100 K.", "at_300_k_w_per_m_k": 0.985, "along_x_y_and_z_at_300_k_w_per_m_k": [0.979, 0.938, 1.04], "by_temperature_w_per_m_k": {"100 K": 0.447, "150 K": 0.646, "200 K": 0.795, "250 K": 0.905, "300 K": 0.985, "400 K": 1.09, "500 K": 1.15, "600 K": 1.18}}, "dielectric_response": {"method": "Perturbation theory in r²SCAN+rVV10 by our DFT code, on a shifted 2×2×2 mesh, with the ions' part from the harmonic modes at Γ. One soft mode can dominate that part in a cell.", "known_error": "These weren't themselves checked against measurements. In 356 oxide cells both constants were a median 2% above those of a method in VASP, whose static constant erred by about 25% against measured oxides. That one was 1.6 to 1.8 times too high for five of nine films with much La or Zr, and only 0.4 to 0.6 of the four highest measured constants, those of Nb₂O₅, SrTa₂O₆, LaLuO₃ and a bismuth borate.", "electronic_dielectric_constant": 5.06, "static_dielectric_constant": 25.1, "mean_born_charges_e": {"Hf": 5.34, "O": -2.59, "Ti": 5.08}}, "run_times": ["r²SCAN+rVV10 relaxation, perturbation theory with a field and Allen–Feldman sums in our DFT code (102 atoms): 685 s on 16 vCPUs (AMD EPYC)."]}